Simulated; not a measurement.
{"formula": "AlP", "space_group": "F-43m", "property": "the gap, split-off energies, and Rashba and valley splittings of an insulator", "method": {"name": "a study of the band edges with spin–orbit coupling, starting from the crystal as relaxed in r²SCAN", "program": "dft", "settings": {"functional": "r2SCAN"}, "run_in": "r²SCAN with spin–orbit coupling", "as_run": ["The DFT code calculated the crystal again in r²SCAN with spin–orbit coupling, self-consistently and with no atom moved."], "in_general": "The DFT code finds the band edges self-consistently with spin–orbit coupling, on the ground state's structure. A Rashba or other linear coefficient is half the slope at which the spins' branches part, from where time reversal joins them. In r²SCAN, split-off energies lie typically 5% under the measurements in Carrier and Wei (arXiv:cond-mat/0403409). One giant Rashba splitting matches Sakano's photoemission (arXiv:1205.3005). The gaps are too narrow. The DFT code gives the levels and spins. Our own scripts take their differences and slopes, and take the crystal field out of a split-off energy by Hopfield's model."}, "notes": ["The DFT code calculated the crystal again in r²SCAN with spin–orbit coupling, self-consistently and with no atom moved."], "structure": {"cell": {"a": 5.479}, "sites": [["Al", "4a", 0, 0, 0], ["P", "4c", 0.25, 0.25, 0.25]], "relaxed_in": "r²SCAN", "starting_structure": "a measured one from the Crystallography Open Database"}, "values": {"band_gap_with_spin–orbit_coupling_in_r²SCAN_in_eV": 1.91, "split-off_energy_of_the_valence_edge_in_r²SCAN_in_eV": 0.058, "spin_splitting_at_the_valence_edge_in_r²SCAN_in_meV": 0, "linear_coefficient_of_the_valence_edge's_spin_splitting_in_r²SCAN_in_eV_Å": null, "share_of_Rashba's_pattern_in_the_valence_edge's_spins_in_r²SCAN_in_%": null, "share_of_the_valence_edge's_spins_on_one_axis_in_r²SCAN_in_%": null, "overall_share_of_the_valence_edge's_spins_on_one_axis_in_r²SCAN_in_%": null, "split-off_energy_of_the_conduction_edge_in_r²SCAN_in_eV": null, "spin_splitting_at_the_conduction_edge_in_r²SCAN_in_meV": 0, "linear_coefficient_of_the_conduction_edge's_spin_splitting_in_r²SCAN_in_eV_Å": 0.01, "share_of_Rashba's_pattern_in_the_conduction_edge's_spins_in_r²SCAN_in_%": 0, "share_of_the_conduction_edge's_spins_on_one_axis_in_r²SCAN_in_%": null, "overall_share_of_the_conduction_edge's_spins_on_one_axis_in_r²SCAN_in_%": null, "valley_splitting_of_the_valence_edge_in_r²SCAN_in_meV": 0}, "notes_on_the_results": {"notes": ["Band gap with the coupling: 1.91 eV, indirect, from Γ to X, against 1.93 eV without it.", "Without the coupling, the valence edge at Γ is a threefold level. With it, the edge there is fourfold, counting spins, and a twofold level lies 58 meV lower, which is the split-off energy.", "Without the coupling, the conduction edge isn't a threefold level that lies clear of the other bands, so it gets no split-off energy.", "Spins at the valence edge: the band's two branches lie within 1 meV of each other. At Γ the level is fourfold, or nearly, so no one linear coefficient describes it.", "Spins at the conduction edge: the band's two branches lie within 1 meV of each other. Near X they have no splitting that is linear in k, or one with a coefficient under 0.05 eV Å."]}, "run_times": {"this_calculation": ["r²SCAN+SOC single point with band energies (2 atoms, 6×6×6 k-mesh, with a search for the band edges over many further k-points): 10 s on 4 vCPUs (Intel Xeon)."]}}